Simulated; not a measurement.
{"series": "The ions of VO(OH)ₙ, in the gas", "what_changes": "the number of OH ligands, n", "about": "These values are gathered from the members' own records, and the series may have further members that aren't given here. A pair of members is compared in the methods that have both. The methods disagree on it if two put it in opposite orders, each by more than any stated margin, and it's otherwise too close to tell if one is within that margin. Signs are counted likewise. A percentage is null where the mean size is within the margin. Agreement between methods doesn't show that they're right.", "quantities": [{"quantity": "the vertical ionisation energy, in eV", "methods_and_checks": ["Single points in PySCF, in a triple-zeta basis with diffuse functions (quadruple zeta for CCSD(T)), on ωB97X-D3(BJ) structures, with a shared spin–orbit shift and, unless the value is vertical, zero-point energy. A member may never have been made. The check that follows covers only the members that are marked as within it. On 24 measured vertical ionisation energies of transition metals' compounds (d⁰ and d¹⁰ halides and oxides, metallocenes and two carbonyls), ωB97M-V is off by a mean of 0.22 eV (2.3%), which passes the limit of 5% that was set beforehand, as do its trends."], "members": [{"member": "VO", "note": "In the reference determinant of B2GP-PLYP-D3(BJ), VO⁺ at the neutral's structure is a mixture of spins (⟨S²⟩ is 2.20, against 2.00 for a pure triplet), which makes B2GP-PLYP-D3(BJ) less sure.", "ωB97M-V": 7.25, "PBE0-D3(BJ)": 7.5, "r²SCAN-D4": 7.61, "B2GP-PLYP-D3(BJ)": 7.26, "CCSD(T)": 7.27}, {"member": "VO(OH)", "note": "In the reference determinant of B2GP-PLYP-D3(BJ), VO(OH)⁺ at the neutral's structure is a mixture of spins (⟨S²⟩ is 1.22, against 0.75 for a pure doublet), which makes B2GP-PLYP-D3(BJ) less sure. In B2GP-PLYP-D3(BJ), VO(OH)⁺ at the neutral's structure slid away from the electronic state that it started in.", "ωB97M-V": 8.83, "PBE0-D3(BJ)": 8.77, "r²SCAN-D4": 8.38, "B2GP-PLYP-D3(BJ)": 9.23, "CCSD(T)": 8.49}, {"member": "VO(OH)2", "note": "ωB97M-V is 0.44 eV from CCSD(T) for this value, so the main value is unsure. CCSD(T) is unsure, since its triples move it by 0.88 eV for this value.", "ωB97M-V": 9.33, "PBE0-D3(BJ)": 9.22, "r²SCAN-D4": 8.81, "B2GP-PLYP-D3(BJ)": 8.39, "CCSD(T)": 8.88}, {"member": "VO(OH)3", "note": "In the reference determinant of CCSD(T), VO(OH)3⁺ at the neutral's structure is a mixture of spins (⟨S²⟩ is 0.92, against 0.75 for a pure doublet), which makes CCSD(T) and B2GP-PLYP-D3(BJ) less sure.", "ωB97M-V": 11.55, "PBE0-D3(BJ)": 11.22, "r²SCAN-D4": 10.96, "B2GP-PLYP-D3(BJ)": 11.62, "CCSD(T)": 11.48}], "agreement": {"margin": 0.05, "all methods": {"on_each_member's_sign": {"agree": 4, "disagree": 0}, "on_each_pair's_order": {"agree": 5, "disagree": 1}}, "PBE0-D3(BJ) against ωB97M-V": {"on_each_member's_sign": {"agree": 4, "disagree": 0}, "on_each_pair's_order": {"agree": 6, "disagree": 0}, "mean_difference": -0.0625, "mean_absolute_difference_as_percent_of_the_mean_size": 2.0, "mean_absolute_difference_in_changes_between_members_as_percent_of_their_mean_size": 13.4}, "r²SCAN-D4 against ωB97M-V": {"on_each_member's_sign": {"agree": 4, "disagree": 0}, "on_each_pair's_order": {"agree": 6, "disagree": 0}, "mean_difference": -0.3, "mean_absolute_difference_as_percent_of_the_mean_size": 5.2, "mean_absolute_difference_in_changes_between_members_as_percent_of_their_mean_size": 21.8}, "B2GP-PLYP-D3(BJ) against ωB97M-V": {"on_each_member's_sign": {"agree": 4, "disagree": 0}, "on_each_pair's_order": {"agree": 5, "disagree": 1}, "mean_difference": -0.115, "mean_absolute_difference_as_percent_of_the_mean_size": 3.8, "mean_absolute_difference_in_changes_between_members_as_percent_of_their_mean_size": 30.4}, "CCSD(T) against ωB97M-V": {"on_each_member's_sign": {"agree": 4, "disagree": 0}, "on_each_pair's_order": {"agree": 6, "disagree": 0}, "mean_difference": -0.21, "mean_absolute_difference_as_percent_of_the_mean_size": 2.4, "mean_absolute_difference_in_changes_between_members_as_percent_of_their_mean_size": 12.5}}}, {"quantity": "the adiabatic ionisation energy, in eV", "methods_and_checks": ["Single points in PySCF, in a triple-zeta basis with diffuse functions (quadruple zeta for CCSD(T)), on ωB97X-D3(BJ) structures, with a shared spin–orbit shift and, unless the value is vertical, zero-point energy. A member may never have been made. Each ion has the lowest form that any start reached. Other isomers weren't searched for, and may lie lower. The check that follows covers only the members that are marked as within it. On 23 measured adiabatic ionisation energies of transition metals' compounds (small oxides, carbonyls, Cp compounds and three monofluorides), ωB97M-V is off by a mean of 0.22 eV (2.9%), which passes the limit of 5% that was set beforehand, as do its trends."], "members": [{"member": "VO", "note": "It's within the check.", "ωB97M-V": 7.2, "PBE0-D3(BJ)": 7.46, "r²SCAN-D4": 7.6, "B2GP-PLYP-D3(BJ)": 7.22, "CCSD(T)": 7.28}, {"member": "VO(OH)", "note": "In r²SCAN-D4, VO(OH)⁺ slid away from the electronic state that it started in.", "ωB97M-V": 8.17, "PBE0-D3(BJ)": 8.12, "r²SCAN-D4": 7.74, "B2GP-PLYP-D3(BJ)": 7.81, "CCSD(T)": 7.93}, {"member": "VO(OH)2", "note": "CCSD(T) is unsure, since its triples move it by 0.67 eV for this value.", "ωB97M-V": 8.98, "PBE0-D3(BJ)": 8.86, "r²SCAN-D4": 8.54, "B2GP-PLYP-D3(BJ)": 8.28, "CCSD(T)": 8.65}, {"member": "VO(OH)3", "ωB97M-V": 11.05, "PBE0-D3(BJ)": 10.96, "r²SCAN-D4": 10.91, "B2GP-PLYP-D3(BJ)": 11.13, "CCSD(T)": 11.08}], "agreement": {"margin": 0.05, "all methods": {"on_each_member's_sign": {"agree": 4, "disagree": 0}, "on_each_pair's_order": {"agree": 6, "disagree": 0}}, "PBE0-D3(BJ) against ωB97M-V": {"on_each_member's_sign": {"agree": 4, "disagree": 0}, "on_each_pair's_order": {"agree": 6, "disagree": 0}, "mean_difference": 0.0, "mean_absolute_difference_as_percent_of_the_mean_size": 1.5, "mean_absolute_difference_in_changes_between_members_as_percent_of_their_mean_size": 9.5}, "r²SCAN-D4 against ωB97M-V": {"on_each_member's_sign": {"agree": 4, "disagree": 0}, "on_each_pair's_order": {"agree": 6, "disagree": 0}, "mean_difference": -0.153, "mean_absolute_difference_as_percent_of_the_mean_size": 4.0, "mean_absolute_difference_in_changes_between_members_as_percent_of_their_mean_size": 22.7}, "B2GP-PLYP-D3(BJ) against ωB97M-V": {"on_each_member's_sign": {"agree": 4, "disagree": 0}, "on_each_pair's_order": {"agree": 6, "disagree": 0}, "mean_difference": -0.24, "mean_absolute_difference_as_percent_of_the_mean_size": 3.3, "mean_absolute_difference_in_changes_between_members_as_percent_of_their_mean_size": 22.0}, "CCSD(T) against ωB97M-V": {"on_each_member's_sign": {"agree": 4, "disagree": 0}, "on_each_pair's_order": {"agree": 6, "disagree": 0}, "mean_difference": -0.115, "mean_absolute_difference_as_percent_of_the_mean_size": 1.9, "mean_absolute_difference_in_changes_between_members_as_percent_of_their_mean_size": 12.1}}}, {"quantity": "the adiabatic electron affinity, in eV", "methods_and_checks": ["Single points in PySCF, in a triple-zeta basis with diffuse functions (quadruple zeta for CCSD(T)), on ωB97X-D3(BJ) structures, with a shared spin–orbit shift and, unless the value is vertical, zero-point energy. A member may never have been made. Each ion has the lowest form that any start reached. Other isomers weren't searched for, and may lie lower. The check that follows covers only the members that are marked as within it. On 36 measured adiabatic electron affinities of transition metals' compounds (mostly oxides and carbonyls, with only two halides), ωB97M-V is off by a mean of 0.20 eV (9.8%), which passes the limit of 12% that was set beforehand, as do its trends."], "members": [{"member": "VO", "note": "It's within the check. In the reference determinant of CCSD(T), VO⁻ is a mixture of spins (⟨S²⟩ is 2.18, against 2.00 for a pure triplet), which makes CCSD(T) and B2GP-PLYP-D3(BJ) less sure.", "ωB97M-V": 1.14, "PBE0-D3(BJ)": 0.93, "r²SCAN-D4": 0.85, "B2GP-PLYP-D3(BJ)": 0.96, "CCSD(T)": 1.2}, {"member": "VO(OH)", "ωB97M-V": 1.21, "PBE0-D3(BJ)": 1.35, "r²SCAN-D4": 1.5, "B2GP-PLYP-D3(BJ)": 1.19, "CCSD(T)": 1.33}, {"member": "VO(OH)2", "ωB97M-V": 1.36, "PBE0-D3(BJ)": 1.27, "r²SCAN-D4": 1.01, "B2GP-PLYP-D3(BJ)": 1.0, "CCSD(T)": 1.14}, {"member": "VO(OH)3", "note": "ωB97M-V is 0.37 eV from CCSD(T) for this value, so the main value is unsure. CCSD(T) is unsure, since its triples move it by 0.69 eV for this value.", "ωB97M-V": 1.69, "PBE0-D3(BJ)": 1.49, "r²SCAN-D4": 1.08, "B2GP-PLYP-D3(BJ)": 1.04, "CCSD(T)": 1.32}], "agreement": {"margin": 0.05, "all methods": {"on_each_member's_sign": {"agree": 4, "disagree": 0}, "on_each_pair's_order": {"agree": 2, "disagree": 3, "too_close_to_tell": 1}}, "PBE0-D3(BJ) against ωB97M-V": {"on_each_member's_sign": {"agree": 4, "disagree": 0}, "on_each_pair's_order": {"agree": 5, "disagree": 1}, "mean_difference": -0.09, "mean_absolute_difference_as_percent_of_the_mean_size": 11.9, "mean_absolute_difference_in_changes_between_members_as_percent_of_their_mean_size": 64.4}, "r²SCAN-D4 against ωB97M-V": {"on_each_member's_sign": {"agree": 4, "disagree": 0}, "on_each_pair's_order": {"agree": 4, "disagree": 2}, "mean_difference": -0.24, "mean_absolute_difference_as_percent_of_the_mean_size": 28.5, "mean_absolute_difference_in_changes_between_members_as_percent_of_their_mean_size": 153.3}, "B2GP-PLYP-D3(BJ) against ωB97M-V": {"on_each_member's_sign": {"agree": 4, "disagree": 0}, "on_each_pair's_order": {"agree": 2, "disagree": 2, "too_close_to_tell": 2}, "mean_difference": -0.302, "mean_absolute_difference_as_percent_of_the_mean_size": 22.4, "mean_absolute_difference_in_changes_between_members_as_percent_of_their_mean_size": 115.0}, "CCSD(T) against ωB97M-V": {"on_each_member's_sign": {"agree": 4, "disagree": 0}, "on_each_pair's_order": {"agree": 3, "disagree": 2, "too_close_to_tell": 1}, "mean_difference": -0.102, "mean_absolute_difference_as_percent_of_the_mean_size": 14.3, "mean_absolute_difference_in_changes_between_members_as_percent_of_their_mean_size": 97.2}}}, {"quantity": "the peak of the total cross section for ionisation by electrons, in Å²", "methods_and_checks": ["The binary-encounter-Bethe (BEB) model, on PySCF's Hartree–Fock orbitals with its threshold moved to DFT's ionisation energy, or on G₀W₀'s levels from ωB97X-D3(BJ). Both have core potentials beyond Ne. On 1 measured peak cross section of a transition metal's compound, BEB on Hartree–Fock's levels is off by 0.30 Å² (2.0%), but that is too few to judge."], "members": [{"member": "VO", "BEB on Hartree–Fock's levels": 5.26, "BEB on G₀W₀'s levels": 6.26}, {"member": "VO(OH)", "BEB on Hartree–Fock's levels": 7.15, "BEB on G₀W₀'s levels": 8.07}, {"member": "VO(OH)2", "BEB on Hartree–Fock's levels": 7.72, "BEB on G₀W₀'s levels": 9.21}, {"member": "VO(OH)3", "BEB on Hartree–Fock's levels": 9.18, "BEB on G₀W₀'s levels": 11.1}], "agreement": {"BEB on G₀W₀'s levels against BEB on Hartree–Fock's levels": {"on_each_member's_sign": {"agree": 4, "disagree": 0}, "on_each_pair's_order": {"agree": 6, "disagree": 0}, "mean_difference": 1.33, "mean_absolute_difference_as_percent_of_the_mean_size": 18.2, "mean_absolute_difference_in_changes_between_members_as_percent_of_their_mean_size": 28.3}}}, {"quantity": "the mean static electronic polarisability, in Å³", "methods_and_checks": ["ωB97M-V without its VV10 term, in PySCF, with all electrons in x2c-TZVPPall and diffuse functions. The polarisability is the electronic part alone, from the dipole in small static fields. The check that follows covers only the members that are marked as within it. On 16 measured polarisabilities (of hydrides, halides, three metallocenes and OsO4), ωB97M-V is off by a mean of 0.31 Å³ (3.6%), which passes the limit of 6% that was set beforehand, as do its trends."], "members": [{"member": "VO", "ωB97M-V": 13.0}, {"member": "VO(OH)", "ωB97M-V": 5.61}, {"member": "VO(OH)2", "ωB97M-V": 6.58}, {"member": "VO(OH)3", "ωB97M-V": 7.58}]}]}